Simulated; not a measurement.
{"formula": "ZrTiMnIr", "space_group": "F-43m", "property": "relaxed structure and formation energy", "method": {"name": "r²SCAN", "program": "dft", "known_error": "On alloys and other crystals with few anions or none in our tests, it missed measured formation enthalpies by 0.05 eV per atom and volumes by 1.5% on average. Its competing phases and elements may have used any of our builds. Put on one zero, their energies agreed within 0.13 meV per atom in nine of ten, but about one magnetic run in fifty ended in another state."}, "notes": ["A learned potential took the relaxation's first steps, and DFT finished it. No distortion of lower symmetry was looked for, except any that an order of spins or orbitals brings, so the crystal may be unstable against one.", "The values with spin–orbit coupling rest on a further run, with no atom moved. All the others leave it out.", "The hull is built from a list of measured and predicted phases of these elements, in the same method. Most of those were relaxed by a learned potential and then loosely by DFT, which in a few left the potential's cell as it was.", "In our tests the cohesive energies of 22 transition metals missed by 0.4 eV per atom on average, and a compound carries its elements' errors in proportion.", "The states at the Fermi level are averaged over about 0.1 eV.", "Our list of phases has no other structure of this formula, so none was compared."], "caution": "Some of these results are doubtful; see the notes after them.", "values": {"formation_energy_eV_per_atom": -0.529, "energy_above_hull_meV_per_atom": 131, "cohesive_energy_eV_per_atom": 5.71, "band_gap_eV": 0.0, "states_at_fermi_level_per_eV_per_atom": 0.22, "unenhanced_sommerfeld_coefficient_mJ_per_K2_per_mol_of_atoms": 0.52, "density_g_per_cm3": 10.36, "volume_Å3_per_atom": 15.48, "magnetic_order": "none", "kind_of_order_is_decided_in_this_method": false, "list_of_orders": [{"order": "parallel spins on Mn with Ti opposed (1.0 μB on Ti and 3.1 μB on Mn)", "energy_meV_per_magnetic_atom": 0}, {"order": "Mn opposed to Ti (spins opposed in all of the Mn–Ti pairs at 2.77 Å and none of the Mn–Mn pairs at 4.52 Å) (0.7 μB on Ti and 1.6 μB on Mn)", "energy_meV_per_magnetic_atom": 120}, {"order": "spins opposed in 7/8 of the Mn–Ti pairs at 2.77 Å and 1/4 of the Mn–Mn pairs at 4.52 Å (0.5 to 0.9 μB on Ti and 3.0 μB on Mn)", "energy_meV_per_magnetic_atom": 169}], "formation_energy_with_spin_orbit_eV_per_atom": -0.531, "band_gap_with_spin_orbit_eV": 0.0, "states_at_fermi_level_with_spin_orbit_per_eV_per_atom": 0.2, "dimensions_of_bonding": 3, "is_polar": false, "nearest_neighbours_Å": {"Ti–Mn": 2.72, "Zr–Ir": 2.72, "Zr–Mn": 2.72}, "neighbours": {"Zr": "4 Mn at 2.72 Å, 4 Ir at 2.72 Å and 6 Ti at 3.14 Å", "Ti": "4 Mn at 2.72 Å, 4 Ir at 2.72 Å and 6 Zr at 3.14 Å", "Mn": "4 Zr at 2.72 Å, 4 Ti at 2.72 Å and 6 Ir at 3.14 Å", "Ir": "4 Zr at 2.72 Å, 4 Ti at 2.72 Å and 6 Mn at 3.14 Å"}, "lowest_mixture_of_other_formulas": [{"formula": "Zr2Mn3Ir", "space_group": "R-3m", "share_of_atoms": 0.375, "formation_energy_eV_per_atom": -0.467, "structure_is_from": "Alexandria"}, {"formula": "ZrTiIr", "space_group": "Imma", "share_of_atoms": 0.375, "formation_energy_eV_per_atom": -0.837, "structure_is_from": "Alexandria"}, {"formula": "Ti2MnIr", "space_group": "Fm-3m", "share_of_atoms": 0.25, "formation_energy_eV_per_atom": -0.682, "structure_is_from": "the Materials Project"}], "energy_above_that_mixture_meV_per_atom": 131}, "structure": {"cell": {"a": 6.28}, "sites": [["Zr", "4a", 0, 0, 0], ["Ti", "4b", 0.5, 0.5, 0.5], ["Mn", "4c", 0.25, 0.25, 0.25], ["Ir", "4d", 0.75, 0.75, 0.75]], "relaxed_in": "r²SCAN", "before_relaxation": {"source": "a calculated one from the Alexandria database", "space_group": "F-43m", "cell": {"a": 6.312}, "sites": [["Zr", "4a", 0, 0, 0], ["Ti", "4b", 0.5, 0.5, 0.5], ["Mn", "4c", 0.25, 0.25, 0.25], ["Ir", "4d", 0.75, 0.75, 0.75]]}}, "notes_on_the_results": {"notes": ["The formation energy is relative to ω-Zr (lower in r²SCAN than its usual form), ω-Ti (lower in r²SCAN than its usual form), antiferromagnetic δ-Mn (lower in r²SCAN than its usual form) and fcc Ir.", "A rougher run with a net moment of 1 μB held in the primitive cell lay 7.7 meV per atom lower, so a state with moments probably lies lower. In the run that had moments, the largest on an atom was 2.78 μB.", "This is the lowest state found from six collinear starts. The list's distances and energies, per Mn, are from rougher runs with fewer k-points, on the structure relaxed from parallel spins. With the two compared states relaxed and with the full k-points, this state lies 45 meV per Mn below the state whose large Mn spins are parallel. The list leaves out further states, from +182 up.", "Its electrons could fill whole bands, but these overlap the next by at least 0.75 eV."]}, "run_times": {"relaxation_and_ground_state": ["The learned potential PET-OMat, first guess at the structure, which DFT may not use (4 atoms): 11 s on 4 vCPUs (AMD EPYC).", "r²SCAN single point, 2 runs (4 atoms, spin-polarised): 13 s (5×5×5 k-mesh) and 14 s (8×8×8 k-mesh, light settings) on 4 vCPUs.", "r²SCAN relaxation, 5 runs (4 atoms): from 8 s (8×8×8 k-mesh, 5 steps) to 18 s (8×8×8 k-mesh, spin-polarised, 5 steps) on 4 vCPUs, summing to 67 s.", "r²SCAN relaxation (4 atoms, 15×15×15 k-mesh, spin-polarised, 4 steps): 14 s on 16 vCPUs (Intel Xeon).", "r²SCAN single point, 7 runs (light settings): from 7 s (4 atoms, 8×8×8 k-mesh) to 51 s (16 atoms, 128 k-points, spin-polarised) on 4 vCPUs, summing to 2.6 min.", "r²SCAN single point with band energies (4 atoms, 9×9×9 k-mesh, bands at 132 k-points): 11 s on 4 vCPUs (Intel Xeon).", "r²SCAN single point with density of states (4 atoms, 13×13×13 k-mesh): 7 s on 4 vCPUs (AMD EPYC).", "r²SCAN+SOC single point with density of states (4 atoms, 13×13×13 k-mesh): 8 s on 16 vCPUs (AMD EPYC).", "Together these used 25 vCPU-minutes."]}}